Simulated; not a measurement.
{"formula": "BaSrCa2S4", "space_group": "Imma", "property": "spin–orbit splittings at the band edges", "method": {"name": "r²SCAN with spin–orbit coupling", "program": "dft", "known_error": "In our tests on 11 semiconductors with no atom heavier than tellurium, r²SCAN's split-off energies were typically 5% under the measured ones (in Carrier and Wei, arXiv:cond-mat/0403409), while its gaps are usually too narrow, and its spin splittings have had only one test against measurement (Sakano et al., arXiv:1205.3005)."}, "notes": ["The bands, and so the gap, were made self-consistent with spin–orbit coupling, with no atom moved.", "The crystal has an inversion, which with time reversal keeps every level twofold, so no band's spins are split.", "The remaining notes are on the crystal's structure and ground state.", "The gap in r²SCAN+rVV10 is typically 20 to 30% too narrow, by our tests."], "values": {"r²SCAN_gap_without_the_coupling_eV": 2.55, "r²SCAN_gap_with_the_coupling_eV": 2.52, "valence_top_at": "Γ", "conduction_bottom_at": "Γ", "valence_split_off_energy_eV": 0.11, "valence_spin_splitting_meV": 0, "valence_spin_splitting_coefficient_α_eV_Å": 0, "conduction_spin_splitting_meV": 0, "conduction_spin_splitting_coefficient_α_eV_Å": 0}, "structure": {"cell": {"a": 8.392, "b": 8.426, "c": 11.894}, "sites": [["Ba", "4c", 0.25, 0.25, 0.25], ["Sr", "4a", 0, 0, 0], ["Ca", "4b", 0, 0, 0.5], ["Ca", "4d", 0.25, 0.25, 0.75], ["S", "8h", 0, 0.019, 0.7455], ["S", "8i", 0.2414, 0.25, 0.5092]], "relaxed_in": "r²SCAN+rVV10", "starting_structure": "a calculated one from the Alexandria database"}, "ground_state": {"method": "r²SCAN+rVV10", "program": "dft", "energy_above_hull_meV_per_atom": 42, "magnetic_order": "none"}, "notes_on_the_results": {"notes": ["Without the coupling, the valence edge at Γ has three levels within 47 meV. With it, the second pair of levels there lies 34 meV lower than the first, and the third 132 meV lower. That fits one threefold level which the crystal field has split, with a split-off energy of 110 meV, though the levels' orbitals weren't examined.", "Without the coupling, the conduction edge at Γ has three levels within 137 meV. With it, the second pair of levels there lies 110 meV higher than the first, and the third 138 meV higher. The closest fit to one threefold level has a split-off energy of 5.2 meV. That doesn't count as a value, since unrelated levels can fit so small an energy by chance."]}, "run_times": {"this_property": ["r²SCAN single point, 2 runs (16 atoms): 11 s (3×3×3 k-mesh) and 20 s (5×5×5 k-mesh) on 4 vCPUs (AMD EPYC).", "r²SCAN single point with band energies (16 atoms, 3×3×3 k-mesh, bands at 55 k-points): 12 s on 16 vCPUs (AMD EPYC).", "r²SCAN single point with band energies (16 atoms, 3×3×3 k-mesh, bands at 4 k-points): 15 s on 4 vCPUs (AMD EPYC).", "r²SCAN+SOC single point with band energies (16 atoms, 3×3×3 k-mesh, with a search for the band edges over many further k-points): 21 s on 16 vCPUs (AMD EPYC).", "Together these used 12 vCPU-minutes."]}}